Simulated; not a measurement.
{"formula": "Sn3Sb8", "space_group": "R-3m", "property": "Mössbauer parameters", "of": {"nucleus": "119Sn"}, "method": {"name": "r²SCAN+rVV10", "program": "dft", "known_error": "In our tests its isomer shifts missed 27 measured ones by 0.12 mm/s on average, and its splittings were typically a quarter off, and too large for tin(II)."}, "notes": ["The parameters are for atoms at rest. Velocities are for the γ ray of 23.87 keV. The splitting has the sign of eQVzz, for the excited level's tabulated quadrupole moment Q of −132 mb (Stone, IAEA, INDC(NDS)-0833, 2021). A site's number counts its element's sites in the structure's order.", "The isomer shift is against CaSnO₃ or SnO₂, from the density at the nucleus by a straight line that is fitted to the measured shifts of 27 sites. How well it ranks similar crystals hasn't been tested.", "Spin–orbit coupling is left out, which can move the gradients at and beside Sn and Sb. In our tests it moved some heavy elements' by next to nothing, and Bi's in Bi₂Se₃ by over half."], "caution": "Some of these results are doubtful; see the notes after them.", "structure": {"cell": {"a": 4.37, "c": 59.207}, "sites": [["Sn", "3a", 0, 0, 0], ["Sn", "6c", 0, 0, 0.2763], ["Sb", "6c", 0, 0, 0.0919], ["Sb", "6c", 0, 0, 0.1795], ["Sb", "6c", 0, 0, 0.364], ["Sb", "6c", 0, 0, 0.451]], "relaxed_in": "r²SCAN+rVV10", "starting_structure": "a calculated one from the Alexandria database"}, "values": {"sites": {"Sn1": {"isomer_shift_mm_per_s": 3.0, "quadrupole_splitting_mm_per_s": -0.05}, "Sn2": {"isomer_shift_mm_per_s": 2.73, "quadrupole_splitting_mm_per_s": 0.17, "Vzz_1e21_V_per_m2": -2.09, "asymmetry": 0, "Vzz_axis": "along c"}}, "mean_isomer_shift_mm_per_s": 2.82}, "ground_state": {"method": "r²SCAN+rVV10", "program": "dft", "energy_above_hull_meV_per_atom": 13, "magnetic_order": "none"}, "notes_on_the_results": {"notes": ["At Sn1, a coarser mesh of k-points changes the quadrupole splitting by 0.03 mm/s.", "So its gradient, in 10²¹ V/m², isn't given as a value: Vzz = +0.60 along c and η = 0.", "At Sn2, a coarser mesh of k-points changes the quadrupole splitting by 0.02 mm/s.", "By Löwdin's projections, Sn1's valence shell holds 1.73 s and 2.15 p electrons, of which the p orbital along the axis of Vzz holds 0.71 electrons, and the two across it 0.72 each on average; Sn2's valence shell holds 1.67 s and 2.31 p electrons, of which the p orbital along the axis of Vzz holds 0.80 electrons, and the two across it 0.76 each on average. These counts move charge from anions to cations, so they compare only between sites with like neighbours, and to about 0.03 electron. In our tests an imbalance of under 0.2 electron followed the gradient poorly. In a few test crystals an s electron was worth about +3.6 mm/s of shift, and a p electron −0.4."]}, "run_times": {"this_property": ["r²SCAN+rVV10 single point with electric field gradients (11 atoms, 675 k-points): 12 s on 16 vCPUs (AMD EPYC).", "r²SCAN+rVV10 single point with electric field gradients (11 atoms, 242 k-points): 24 s on 4 vCPUs (AMD EPYC).", "r²SCAN+rVV10 single point (11 atoms, 361 k-points): 15 s on 16 vCPUs (AMD EPYC).", "Together these used 8.8 vCPU-minutes."]}}